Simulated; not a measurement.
{"property": "capture of carriers at a defect's level", "host": "diamond", "formula": "C", "space_group": "Fd-3m", "defect": "Cd on a site of C", "symbol": "Cd_C", "level": "(0/-1)", "series": ["Capture at the levels of Cd_C in diamond", "Capture at the (0/-1) level of Cd_C in diamond, alone and with a neighbouring defect", "Capture at the (0/-1) level of defects on a site of C in diamond", "Capture at the (0/-1) level of Cd on a group-IV site, in several hosts"], "method": "Every value is calculated by DFT, and not measured, in our plane-wave PAW DFT code. Each is under its method's name: the screened hybrid HSE06; DD-r²SCAN, which is r²SCAN with a share of 1/ε∞ = 0.173 of unscreened exact exchange; the middle-range hybrid HISS; or plain r²SCAN, whose gap is too narrow. The cell has 216 sites, on r²SCAN's lattice, with a shifted 2×2×2 k-mesh and smooth cutoffs centred on 390 eV (HSE06, DD-r²SCAN, HISS and r²SCAN). Each charge's start came from a search of many sites, shapes and spins in r²SCAN and HSE06. HSE06 relaxed those starts. To find two states that a downhill path joins, one charge's structure is then given the other charge and relaxed. Each method relaxed both states at those spins, and followed each along the line through the minima, with closed shells kept unpolarised. Lower electronic states were searched for at both minima's structures, and not at the other points. The points take a looser SCF tolerance than the default, which moved a test's energy by under 0.2 meV. Where the carrier leaves its orbital on the defect, the difference of the two curves is extended as a straight line. Levels have Kumagai and Oba's correction (Phys. Rev. B 89, 195205), and count from that method's own band edges. Cross-sections follow Alkauskas, Yan and Van de Walle (Phys. Rev. B 90, 075202), on each method's anharmonic curves. All take HSE06's electron–phonon coupling with the bands within 26 meV of the edge, uncorrected for the cell's charge, and a point charge's Sommerfeld factor at HSE06's harmonic mean mass. That analysis is by our own code. There is no spin–orbit coupling, dispersion term, vibrational entropy or narrowing of the gap by vibrations.", "lab_check": {"result": "This kind missed most of the marks that were set before it was compared with measurements. Only its levels passed. The figures are HSE06's, mostly for Si, Ge and GaN, and no gate oxide or silicon nitride was checked.", "levels": "Passed in HSE06 and DD-r²SCAN, and missed in the other two. 55 of 57 were found, and missed by 0.13 eV on average (10% of the gap), and by up to 0.67. DD-r²SCAN's missed by 0.13, HISS's by 0.18 and r²SCAN's by 0.28. Differences within a host missed by 0.14 eV, which is 90% of their mean size, though those over 0.2 eV had the right sign in 93% of pairs. The only three in oxides (Ga₂O₃ and ZnO) were all about 0.4 eV too shallow (34 to 71% of their depth). HSE06's gaps of GaN and AlN are 8% too narrow, and the other hybrids' 5 to 16% too wide. Oxides' gaps may be further off.", "relaxation_energies": "Missed. 20 were too large by 0.17 eV on average (53% of the measured mean), as an offset and not a factor, and the other hybrids' were larger still. In GaN about 0.07 eV of that comes from how the measured ones are defined. Changes within a host were good to 28%, and those over 0.1 eV had the right sign in 96% of pairs. Ten phonon energies were 37% too low, largely as they leave out the ions beyond the cell.", "light": "Missed. All 16 energies were too low, by 0.45 eV on average (17%; DD-r²SCAN's missed by 12% and HISS's by 11%) and by up to 1.3 in ZnO, though changes over 0.2 eV within a host all had the right sign. Ten widths in GaN were within 11% on average, but their order was unreliable.", "cross_sections": "Missed badly. 30 of 44 got a value. The 16 that release under three times their relaxation energy were off by a median factor of 10, and by up to 10⁵. The other 14 were off by a median factor of about 6,000, and by up to 10¹⁰ or more, nearly all too low, as were all 7 at attractive centres.", "barriers": "Missed. The cross-sections' own had a value for only 11, which missed by 0.02 eV on average, or as much as their size. Of the 16 classical barriers on the curves, 8 were under 0.1 eV, and the rest were 0.12 to 2.3 eV. So a high barrier or a small cross-section here doesn't show that the real capture is slow."}, "known_error": "A random sample, of 69 levels of 25 defects, was repeated in HSE06 in a cell about twice as large, at one k-point. In gaps over 2 eV the levels moved by 0.3% of the gap on average, the relaxation energies by 1.5% of their mean and the barriers by 5% of theirs. In narrower gaps those were 1.3%, 7% and 27%, the last mostly in a few cases. Cross-sections typically moved under twofold, but at worst by over 10⁵ (in Ge). By the later, fuller set of those repeats, about one in nine distances between the minima, and one in seven Huang–Rhys factors, moved by 10% or more. Searching 26 crossings in all coordinates changed their barriers by about 20% of their mean, and lowered 5 by over 0.1 eV. In a small cell, VASP's HSE06 repeated 172 sums of the two relaxation energies to 0.3% of their mean in the wider gaps, and to 0.5% in the narrower. In one more it ended in another electronic state, and was 55% higher. A barrier that rests on an extended curve is rough. Searching 47 defects again, with three times the random moves, found a state that was over 0.1 eV lower at 5 of their 154 stable charges (3%), all in oxides.", "definitions": "Q is the mass-weighted distance along the straight line from the higher charge's minimum (x = 0) to the lower's (x = 1). A charge's relaxation energy is its energy at the other's structure above its own minimum. Its phonon energy is from the cell's curvature along Q about that minimum, and its Huang–Rhys factor counts the phonons in its relaxation. A barrier on the curves is the least classical energy at which the two states meet, with the carrier at its band's edge. Tunnelling or a crossing off the line can make a real activation energy far lower, and a repulsive centre's field adds to it. Marcus's is (released − λ)²/4λ, for the mean relaxation energy λ, where the two are within twofold. A capture is inverted if it releases more than the final charge's relaxation energy. Light's energies are vertical ones, between the level and that band's edge. They're given where they lie in the gap and both charges keep the carrier on the defect, and don't show that it glows. A width is at half height, for a Gaussian. It takes one vibration along the line for all those in the cell, and so is narrower than they would give wherever soft and stiff ones both take part. A cross-section is for direct capture by many phonons alone, into one final structure, and is the coefficient over √(3kT/m), with the density-of-states mass. It leaves out capture through excited or hydrogen-like states, other vibrations, Auger capture and light, so a real one can be far larger. The carrier is taken to be in its band, though many oxides trap holes by themselves. A host's atom between the sites, with an empty site beside it, has sometimes just swung aside by about 1 Å, with its bonds whole. A small v is a vacancy.", "notes_with_values_in_HSE06_unless_they_name_another_method": ["Some of these results are doubtful; see the notes after them."], "band_gap_eV": {"HSE06": 5.29, "DD-r²SCAN": 5.59, "HISS": 6.02, "r²SCAN": 4.36}, "level_above_valence_band_eV": {"HSE06": 2.52, "DD-r²SCAN": 2.7, "HISS": 2.85, "r²SCAN": 2.14}, "distance_between_the_minima_u½Å": {"HSE06": 0.63, "DD-r²SCAN": 0.62, "HISS": 0.64, "r²SCAN": 0.55}, "longest_move_of_an_atom_Å": {"HSE06": 0.04, "DD-r²SCAN": 0.04, "HISS": 0.04, "r²SCAN": 0.04}, "states": [{"charge": 0, "net_spin_μB": 2, "structure_in_HSE06": "One Cd lies on a 4-fold site of C, with 12 C at 1.89 to 2.57 Å. Only an atom's twelve nearest neighbours are counted, and others may be as near as the last.", "relaxation_energy_eV": {"HSE06": 0.12, "DD-r²SCAN": 0.12, "HISS": 0.14, "r²SCAN": 0.09}, "phonon_energy_meV": {"HSE06": 49, "DD-r²SCAN": 51, "HISS": 52, "r²SCAN": 54}, "Huang_Rhys_factor": {"HSE06": 2.4, "DD-r²SCAN": 2.4, "HISS": 2.6, "r²SCAN": 1.6}}, {"charge": -1, "net_spin_μB": 1, "structure_in_HSE06": "One Cd lies on a 4-fold site of C, with 12 C at 1.90 to 2.60 Å. Only an atom's twelve nearest neighbours are counted, and others may be as near as the last.", "relaxation_energy_eV": {"HSE06": 0.12, "DD-r²SCAN": 0.13, "HISS": 0.14, "r²SCAN": 0.08}, "phonon_energy_meV": {"HSE06": 51, "DD-r²SCAN": 54, "HISS": 55, "r²SCAN": 54}, "Huang_Rhys_factor": {"HSE06": 2.3, "DD-r²SCAN": 2.4, "HISS": 2.6, "r²SCAN": 1.5}}], "electron_capture": {"reaction": "Cd_C(0) + e⁻ → Cd_C(-1)", "centre": "neutral", "energy_released_eV": {"HSE06": 2.77, "DD-r²SCAN": 2.88, "HISS": 3.17, "r²SCAN": 2.22}, "barrier_rests_on_an_extended_curve_in": "HSE06, DD-r²SCAN, HISS and r²SCAN", "barrier_on_the_curves_eV": {"HSE06": "over 2.5", "DD-r²SCAN": "over 2.5", "HISS": "over 2.5", "r²SCAN": "over 2.5"}, "Marcus's_barrier_eV": {"HSE06": "over 2.5", "DD-r²SCAN": "over 2.5", "HISS": "over 2.5", "r²SCAN": "over 2.5"}, "emitted_light_eV": {"HSE06": 2.65, "DD-r²SCAN": 2.76, "HISS": 3.03, "r²SCAN": 2.14}, "its_width_at_0_K_eV": {"HSE06": 0.18, "DD-r²SCAN": 0.2, "HISS": 0.21}, "absorbed_light_that_frees_the_carrier_eV": {"HSE06": 2.89, "DD-r²SCAN": 3.01, "HISS": 3.31, "r²SCAN": 2.31}, "doubts_on_the_cross_section": "In HSE06 the capture releases over three times its relaxation energy, where one vibration gives far too little, and other routes usually take over. The coupling is that of one of several orbitals of nearly the same energy, so the carrier's own may differ.", "direct_multiphonon_cross_section_at_300_K_cm²": {"HSE06": "under 1e-24", "DD-r²SCAN": "under 1e-24", "HISS": "under 1e-24", "r²SCAN": "under 1e-24"}, "in_HSE06": {"coupling_eV_per_u½Å": 0.012, "coupling_taken_at": "Cd_C(0)", "Sommerfeld_factor_at_300_K": 1.0}}, "hole_capture": {"reaction": "Cd_C(-1) + h⁺ → Cd_C(0)", "centre": "attractive", "energy_released_eV": {"HSE06": 2.52, "DD-r²SCAN": 2.7, "HISS": 2.85, "r²SCAN": 2.14}, "barrier_rests_on_an_extended_curve_in": "HSE06, DD-r²SCAN, HISS and r²SCAN", "barrier_on_the_curves_eV": {"HSE06": "over 2.5", "DD-r²SCAN": "over 2.5", "HISS": "over 2.5", "r²SCAN": "over 2.5"}, "Marcus's_barrier_eV": {"HSE06": "over 2.5", "DD-r²SCAN": "over 2.5", "HISS": "over 2.5", "r²SCAN": "over 2.5"}, "emitted_light_eV": {"HSE06": 2.41, "DD-r²SCAN": 2.58, "HISS": 2.71, "r²SCAN": 2.05}, "its_width_at_0_K_eV": {"HSE06": 0.18, "DD-r²SCAN": 0.19, "HISS": 0.2}, "absorbed_light_that_frees_the_carrier_eV": {"HSE06": 2.64, "DD-r²SCAN": 2.83, "HISS": 2.99, "r²SCAN": 2.22}, "doubts_on_the_cross_section": "In HSE06 the capture releases over three times its relaxation energy, where one vibration gives far too little, and other routes usually take over. The coupling is that of one of several orbitals of nearly the same energy, so the carrier's own may differ. An attractive centre often captures much faster through its hydrogen-like states.", "direct_multiphonon_cross_section_at_300_K_cm²": {"HSE06": "under 1e-24", "DD-r²SCAN": "under 1e-24", "HISS": "under 1e-24", "r²SCAN": "under 1e-24"}, "in_HSE06": {"coupling_eV_per_u½Å": 0.013, "coupling_taken_at": "Cd_C(0)", "Sommerfeld_factor_at_300_K": 16.0}}, "agreement_between_methods": {"the_level_lies": {"in the gap's lower half": "HSE06, DD-r²SCAN, HISS and r²SCAN"}, "the_lower_barrier_on_the_curves_is": {"neither, within 0.05 eV or both too high": "HSE06, DD-r²SCAN, HISS and r²SCAN"}, "the_electron's_capture_is": {"inverted": "HSE06, DD-r²SCAN, HISS and r²SCAN"}, "the_hole's_capture_is": {"inverted": "HSE06, DD-r²SCAN, HISS and r²SCAN"}, "range_of_λ_among_the_hybrids_as_percent_of_its_mean": 16}, "atoms_in_HSE06": {"orbital_that_takes_the_carrier": "By Löwdin's projections at x = 0.5 and one k-point, which can make like atoms differ, it has 31% on C3 (mostly p), 30% on C2 (mostly p) and 9% on Cd1 (mostly d), and 3% on the half of the atoms that is furthest from the defect.", "bonds_and_near_distances_that_change_most_Å_from_0_to_-1": ["C9–Cd1 2.572 → 2.603", "C7–Cd1 2.572 → 2.602", "C11–Cd1 2.629 → 2.599", "C5–Cd1 2.569 → 2.599", "C6–Cd1 2.571 → 2.542", "C10–Cd1 2.628 → 2.599"], "columns": "atom | place at x = 0, in Å from the defect's middle | move to x = 1, in Å | moments at x = 0 and 1, in μB", "nearest_atoms": ["Cd1 | 0.00 0.00 0.00 | 0.00 0.00 -0.04 | 0.31 0.16", "C1 | -1.09 1.08 1.09 | 0.02 -0.02 0.02 | 0.01 0.04", "C2 | 1.14 1.05 -1.14 | 0.01 0.01 0.02 | 0.28 0.04", "C3 | -1.06 -1.14 -1.14 | -0.01 -0.01 0.02 | 0.29 0.04", "C4 | 1.14 -1.14 1.06 | -0.02 0.02 0.02 | 0.29 0.33", "C5 | -0.02 1.81 1.82 | 0.01 -0.01 0.00 | 0.01 0.00", "C6 | -1.79 -0.04 -1.84 | -0.01 -0.02 0.00 | 0.03 0.01", "C7 | 1.84 -0.04 1.79 | 0.00 0.01 0.00 | 0.03 0.02", "C8 | -1.79 -1.84 -0.04 | -0.02 -0.02 -0.01 | 0.03 0.00", "C9 | 0.04 -1.84 1.79 | -0.01 0.00 0.00 | 0.03 0.02", "C10 | 0.01 -1.86 -1.86 | -0.02 -0.01 0.00 | 0.02 0.00", "C11 | 1.86 -0.01 -1.86 | 0.00 0.02 0.00 | 0.02 0.00"]}, "curves_in_HSE06": {"columns": "x | Q in u½Å | the cell's energy in eV above its own minimum, of Cd_C(0) | of Cd_C(-1). Brackets mark a point that the curve leaves out, as one charge's electrons are changing their state there or before it, and a dash one that wasn't obtained.", "points": ["-4.61 | -2.92 | 2.600 | –", "-3.41 | -2.16 | 1.403 | –", "-2.26 | -1.44 | 0.609 | –", "-1.10 | -0.70 | 0.140 | (0.304)", "0.00 | 0.00 | 0.000 | 0.120", "0.25 | 0.16 | 0.007 | 0.068", "0.50 | 0.32 | 0.029 | 0.031", "0.75 | 0.48 | 0.066 | 0.008", "1.00 | 0.63 | 0.119 | 0.000", "2.07 | 1.31 | (0.239) | 0.148", "3.13 | 1.98 | – | 0.609", "4.20 | 2.67 | – | 1.403", "5.33 | 3.38 | – | 2.600"]}, "host_crystal": {"primitive_cell_Å": ["0.0000 1.7799 -1.7799", "-1.7799 -1.7799 0.0000", "0.0000 1.7799 1.7799"], "supercell_matrix": [[-3, 0, 3], [-3, 0, -3], [-3, -6, -3]], "nearest_image_Å": 10.7, "means_over_directions_in_r²SCAN": {"optical_permittivity": 5.78, "static_permittivity": 5.78}, "masses_of_one_band_and_valley_in_HSE06": {"electron": {"density_of_states": 0.48, "harmonic_mean": 0.37}, "hole": {"density_of_states": 0.61, "harmonic_mean": 0.33}}}, "notes_on_the_results": {"notes_with_values_in_HSE06_unless_they_name_another_method": ["In r²SCAN the carrier changes its orbital on the defect between the minima. The curves keep to one orbital, so barriers beyond that change are less sure."]}, "run_times": ["HSE06 relaxation and search for lower electronic states in our DFT code, 3 runs (216 atoms): 27 to 37 s each on one H100.", "HSE06 in our DFT code: both charges' relaxations, the points of both curves, and the searches for lower electronic states (216 atoms): 276 s on one H100.", "HSE06 relaxation of the perfect supercell, and band edges in the primitive cell, in our DFT code (216 atoms): 9 s on one H200.", "HSE06 electron–phonon couplings with the band edges in our DFT code (216 atoms): 85 s on one H100.", "DD-r²SCAN in our DFT code: both charges' relaxations, the points of both curves, and the searches for lower electronic states (216 atoms): 385 s on one H100.", "DD-r²SCAN relaxation of the perfect supercell, and band edges in the primitive cell, in our DFT code (216 atoms): 15 s on one H200.", "HISS in our DFT code: both charges' relaxations, the points of both curves, and the searches for lower electronic states (216 atoms): 265 s on one H100.", "HISS relaxation of the perfect supercell, and band edges in the primitive cell, in our DFT code (216 atoms): 27 s on one H200.", "r²SCAN in our DFT code: both charges' relaxations, the points of both curves, and the searches for lower electronic states (216 atoms): 1,509 s on 32 vCPUs (AMD EPYC 9755).", "r²SCAN relaxation of the perfect supercell, and band edges in the primitive cell, in our DFT code (216 atoms): 27 s on 32 vCPUs (Intel Xeon)."]}